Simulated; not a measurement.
{"formula": "CdP2", "space_group": "P4_32_12", "property": "relaxed structure and ground state", "method": {"name": "LDA", "program": "dft", "in_general": "The crystal is relaxed with density functional theory in a plane-wave PAW code, using LDA, the local density approximation, with spin. DFT starts from a learned potential's guess (PET-MAD or PET-OMat) where that lies near the starting structure, and from the starting structure too where the guess goes far. A few collinear magnetic orders are tried wherever a moment survives, and the relaxation keeps the starting symmetry unless such an order lowers it. All this is at 0 K, for perfectly ordered crystals, without zero-point energy, spin–orbit coupling, a Hubbard U or long-range dispersion forces.", "caveats": ["Its PAW files were made for PBE, and in tests two programs' LDA formation energies typically differed by 0.01 eV per atom, and by 0.02 in oxides."]}, "structure": {"cell": {"a": 5.22, "c": 19.492}, "sites": [["Cd", "8b", 0.126, 0.3468, 0.2017], ["P", "8b", 0.0222, 0.019, 0.6258], ["P", "8b", 0.19, 0.7133, 0.4359]], "relaxed_in": "LDA", "starting_structure": "a calculated one from the Materials Project", "before_relaxation": {"space_group": "P4_32_12", "cell": {"a": 5.316, "c": 19.846}, "sites": [["Cd", "8b", 0.127, 0.3465, 0.2016], ["P", "8b", 0.0197, 0.0243, 0.626], ["P", "8b", 0.1925, 0.7142, 0.4345]]}}, "values": {"volume_Å3_per_atom": 22.13, "density_g_per_cm3": 4.36, "formation_energy_eV_per_atom": -0.121, "band_gap_eV": 1.34, "least_direct_gap_eV": 1.49, "magnetic_order": "none"}, "notes_on_the_results": {"notes": ["Relaxed CdP₂: space group P4_32_12, 24 atoms in the primitive cell, 22.13 Å³ per atom, 4.36 g/cm³", "Neighbours: Cd has 4 P (1 at 2.49 and 3 at 2.54 Å) [CdP₄ tetrahedron, angles 98 to 125°]. P1 has 2 P at 2.16 and 2.20 Å (110° apart) and 2 Cd at 2.54 Å. P2 has 2 P at 2.16 and 2.20 Å (109° apart) and 2 Cd at 2.49 and 2.54 Å. The shortest Cd–Cd distance is 3.97 Å.", "Formation energy: −0.121 eV per atom, from hcp Cd (space group P6_3/mmc) and black P (space group Cmce; measured enthalpies usually start from red P or else from white P, which lies higher).", "Magnetism: no moments survive from a start with parallel spins.", "Band gap (LDA): 1.34 eV, indirect, from a point near k = (0.29, 0.29, 0) to a point near k = (0.07, 0.06, 0). The least direct gap is 1.49 eV, at Γ. Here k is in the reciprocal axes of the conventional cell."]}, "run_times": {"this_calculation": ["LDA single point, 2 runs (24 atoms): 22 s (72 k-points) and 29 s (18 k-points, spin-polarised) on 4 vCPUs (AMD EPYC).", "LDA relaxation (24 atoms, 18 k-points, 5 steps): 42 s on 4 vCPUs (AMD EPYC).", "LDA single point with band energies, 4 runs (24 atoms, 18 k-points): from 26 s (bands at 16 k-points) to 49 s (bands at 25 k-points) on 4 vCPUs (AMD EPYC), summing to 2.4 min.", "Together these used 16 vCPU-minutes."]}}